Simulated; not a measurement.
{"formula": "NaBaPO4", "space_group": "P3m1", "property": "effective masses", "method": {"name": "r²SCAN without spin–orbit coupling or phonons, as the bare bands' conductivity masses, averaged over each edge's carriers at 300 K", "program": "The DFT code and BoltzTraP2 26.3.1", "known_error": "We have no test on bands as narrow as its holes', whose masses depend strongly on the functional, and whose real carriers often hop as small polarons, while in our tests the electrons' masses of 12 semiconductors were 8% off HSE06's."}, "notes": ["A carrier's mass is the harmonic mean over directions.", "The distance to the next band is the least at one k-point, among the states within 0.1 eV of the edge.", "Values are capped at 50 mₑ. A heavier mass is only rough, and the interpolation's noise can make it far too light.", "The remaining notes are on the crystal's structure and ground state.", "The gap in r²SCAN is typically 20 to 30% too narrow, by our tests."], "caution": "The crystal's structure or ground state is in some doubt; see the notes after the results.", "structure": {"cell": {"a": 5.598, "c": 7.278}, "sites": [["Na", "1a", 0, 0, 0], ["Na", "1b", "1/3", "2/3", 0.1913], ["Ba", "1a", 0, 0, 0.4826], ["Ba", "1c", "2/3", "1/3", 0.8419], ["P", "1b", "1/3", "2/3", 0.7089], ["P", "1c", "2/3", "1/3", 0.2739], ["O", "1b", "1/3", "2/3", 0.4994], ["O", "1c", "2/3", "1/3", 0.4844], ["O", "3d", 0.1838, 0.8162, 0.7853], ["O", "3d", 0.8153, 0.1847, 0.1958]], "relaxed_in": "r²SCAN", "starting_structure": "a calculated one from the Materials Project"}, "values": {"electron_mass_mₑ": 0.51, "electron_masses_by_direction_mₑ": {"in the ab plane": 0.52, "along c": 0.5}, "electron_density_of_states_mass_mₑ": 0.51, "effective_density_of_conduction_states_at_300_K_per_cm3": 9e+18, "conduction_bottom_at": "Γ", "distance_to_the_next_conduction_band_eV": 1.11, "hole_mass_mₑ": 3.0, "hole_masses_by_direction_mₑ": {"in the ab plane": 2.0, "along c": "over 50"}, "hole_density_of_states_mass_mₑ": 4.8, "effective_density_of_valence_states_at_300_K_per_cm3": 2.7e+20, "valence_top_at": "Γ", "distance_to_the_next_valence_band_eV": 0.23}, "ground_state": {"method": "r²SCAN", "program": "dft", "energy_above_hull_meV_per_atom": 0, "magnetic_order": "none"}, "notes_on_the_results": {"notes": ["Holes, whose edge lies at Γ: 2.05 mₑ in the ab plane and 150 along c, with a harmonic mean of 3.05. Their density-of-states mass, with all bands and valleys, is 4.82 mₑ. At the edge's own wavevector, the next band lies 0.34 eV lower. Among the states within 0.1 eV of the edge, that vertical distance falls to about 0.23 eV.", "The remaining notes are on the crystal's structure and ground state.", "Learned potentials relaxed some other structures of this formula and put them higher, and DFT didn't calculate them, so one may still be lower."]}, "run_times": {"this_property": ["r²SCAN single point with band energies (14 atoms, 4×4×4 k-mesh, bands at 38 k-points): 28 s on 4 vCPUs (Intel Xeon).", "r²SCAN single point with band energies, 4 runs (14 atoms, 4×4×4 k-mesh): from 6 s (bands at 110 k-points) to 26 s (bands at 320 k-points) on 16 vCPUs, summing to 47 s.", "BoltzTraP2, band interpolation and Boltzmann transport (14 atoms, 6 bands, 216 irreducible k-points): 6 s on 4 vCPUs (AMD EPYC).", "Together these used 15 vCPU-minutes."]}}